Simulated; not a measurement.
{"formula": "BaPt3In4", "space_group": "P4/mmm", "property": "relaxed structure and formation energy", "method": {"name": "r²SCAN", "program": "our DFT code", "known_error": "On alloys and other crystals with few anions or none in our tests, it missed measured formation enthalpies by 0.05 eV per atom and volumes by 1.5% on average. Its competing phases and elements may have used any of our builds. Put on one zero, their energies agreed within 0.13 meV per atom in nine of ten, but about one magnetic run in fifty ended in another state."}, "notes": ["A learned potential took the relaxation's first steps, and DFT finished it. No distortion of lower symmetry was looked for, except any that an order of spins or orbitals brings, so the crystal may be unstable against one.", "The values with spin–orbit coupling rest on a further run, with no atom moved. All the others leave it out. In our tests on six compounds, our DFT code and VASP differed by 0.01 eV per atom on average in the coupling's effect on the formation energy.", "The hull is built from a list of measured and predicted phases of these elements, in the same method. Most of those were relaxed by a learned potential and then loosely by DFT, which in a few left the potential's cell as it was.", "In our tests the cohesive energies of 22 transition metals missed by 0.4 eV per atom on average, and a compound carries its elements' errors in proportion.", "The states at the Fermi level are averaged over about 0.1 eV.", "A label such as Pt1 counts that element's sites, in the structure's order.", "The formation energy is relative to bcc Ba, fcc Pt and tetragonal In.", "Our list of phases has no other structure of this formula, so none was compared."], "values": {"formation_energy_eV_per_atom": -0.718, "energy_above_hull_meV_per_atom": 21, "cohesive_energy_eV_per_atom": 4.3, "band_gap_eV": 0.0, "states_at_fermi_level_per_eV_per_atom": 0.48, "unenhanced_sommerfeld_coefficient_mJ_per_K2_per_mol_of_atoms": 1.13, "density_g_per_cm3": 10.48, "volume_Å3_per_atom": 23.4, "magnetic_order": "none", "formation_energy_with_spin_orbit_eV_per_atom": -0.693, "band_gap_with_spin_orbit_eV": 0.0, "states_at_fermi_level_with_spin_orbit_per_eV_per_atom": 0.5, "dimensions_of_bonding": 3, "is_polar": false, "nearest_neighbours_Å": {"Pt–Pt": 2.72, "Pt–In": 2.76, "Ba–Pt": 3.5}, "neighbours": {"Ba": "8 Pt at 3.50 Å and 8 In at 3.70 Å", "Pt1": "8 In at 2.78 Å [cube]", "Pt2": "1 Pt at 2.72 Å, 4 In at 2.76 Å and 4 Ba at 3.50 Å", "In": "4 Pt (2 at 2.76 and 2 at 2.78 Å), 5 In (1 at 3.16 and 4 at 3.23 Å) and 2 Ba at 3.70 Å"}, "lowest_mixture_of_other_formulas": [{"formula": "Ba4Pt9In13", "space_group": "P-6m2", "share_of_atoms": 0.812, "formation_energy_eV_per_atom": -0.765, "structure_is_by_analogy": true}, {"formula": "PtIn", "space_group": "P6_3/mmc", "share_of_atoms": 0.188, "formation_energy_eV_per_atom": -0.626, "structure_is_from": "OQMD"}], "energy_above_that_mixture_meV_per_atom": 21}, "structure": {"cell": {"a": 4.565, "c": 8.985}, "sites": [["Ba", "1a", 0, 0, 0], ["Pt", "1b", 0, 0, 0.5], ["Pt", "2h", 0.5, 0.5, 0.1513], ["In", "4i", 0, 0.5, 0.3242]], "relaxed_in": "r²SCAN", "before_relaxation": {"source": "a guess, made by putting other elements into another crystal's structure, and relaxing or resizing it with learned potentials", "space_group": "P4/mmm", "cell": {"a": 4.529, "c": 9.089}, "sites": [["Ba", "1a", 0, 0, 0], ["Pt", "1b", 0, 0, 0.5], ["Pt", "2h", 0.5, 0.5, 0.1493], ["In", "4i", 0, 0.5, 0.3244]]}}, "notes_on_the_results": {"notes": ["The relaxed crystal is itself among the listed phases, one built by analogy with a form of BaAu₃In₄.", "No lower state came from starting with parallel spins."]}, "run_times": {"relaxation_and_ground_state": ["The learned potential PET-MAD, first guess at the structure, which DFT may not use (8 atoms): 20 s on 4 vCPUs (AMD EPYC).", "Our DFT code, r²SCAN single point, 5 runs (8 atoms): from 9 s (75 k-points, spin-polarised) to 17 s (486 k-points) on 4 vCPUs (AMD EPYC), summing to 63 s.", "Our DFT code, r²SCAN relaxation (8 atoms, 192 k-points, 5 steps): 22 s on 4 vCPUs (AMD EPYC).", "Our DFT code, r²SCAN single point with band energies (8 atoms, 216 k-points, bands at 121 k-points): 24 s on 4 vCPUs (AMD EPYC).", "Our DFT code, r²SCAN single point with density of states (8 atoms, 128 k-points, 1,024-point k-mesh for the density of states): 27 s on 4 vCPUs (AMD EPYC).", "Our DFT code, r²SCAN+SOC single point with density of states (8 atoms, 128 k-points, 1,024-point k-mesh for the density of states): 25 s on 16 vCPUs (AMD EPYC).", "Together these used 17 vCPU-minutes."]}}